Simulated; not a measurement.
{"formula": "Be2B", "space_group": "Fm-3m", "property": "a first look at the mean thermal expansion and, from orthorhombic up, each axis's", "method": {"name": "quasi-harmonic phonons in a learned potential, starting from the crystal as relaxed in r²SCAN", "program": "the learned potential PET-OMAD", "settings": {"potential": "PET-OMAD"}, "run_in": "PET-OMAD", "by_quantity": ["bulk modulus: PET-OMAD, Reuss's bound at 300 K, on a structure that the potential relaxed and DFT didn't", "Grüneisen parameter, linear thermal expansion: PET-OMAD, quasi-harmonic to first order, on a structure that the potential relaxed and DFT didn't, at 300 K", "heat capacity: PET-OMAD, quasi-harmonic to first order, at constant pressure, on a structure that the potential relaxed and DFT didn't, at 300 K", "mean linear thermal expansion: PET-OMAD, quasi-harmonic to first order, on a structure that the potential relaxed and DFT didn't"], "in_general": "The potential, not DFT, relaxes the crystal, whose phonons are calculated with it pulled and pushed. Grüneisen's relation gives the expansion, at the volume of 0 K. A potential's phonons can change erratically with strain. Which axis expands most is often wrong. The potential gives the forces and stresses. Our own scripts relax the crystal and take its compliance and force constants by finite differences, phonopy interpolates those, and the scripts sum over the modes.", "caveats": ["This first-order formula was chosen here over the full quasi-harmonic one because it matched measured expansions better, and this crystal may have been among those compared."]}, "structure": {"cell": {"a": 4.571}, "sites": [["Be", "8c", 0.25, 0.25, 0.25], ["B", "4a", 0, 0, 0]], "relaxed_in": "r²SCAN", "starting_structure": "a measured one from the Crystallography Open Database"}, "values": {"mean_linear_thermal_expansion_at_300_K_by_a_learned_potential_in_10⁻⁶/K": 7.7, "mean_linear_thermal_expansion_from_300_to_1000_K_by_a_learned_potential_in_10⁻⁶/K": 11.2, "mean_Grüneisen_parameter_at_300_K_by_a_learned_potential": 1.01, "thermal_pressure_coefficient_at_300_K_by_a_learned_potential_in_MPa/K": 3.24, "Reuss_bulk_modulus_at_300_K_by_a_learned_potential_in_GPa": "140.2 (and 138.1 at 0 K without vibrations)", "heat_capacity_at_constant_pressure_at_300_K_by_a_learned_potential_in_J/(K·mol_of_atoms)": 15.5, "thermal_expansion_along_a_at_300_K_by_a_learned_potential_in_10⁻⁶/K": 7.7, "thermal_expansion_along_b_at_300_K_by_a_learned_potential_in_10⁻⁶/K": 7.7, "thermal_expansion_along_c_at_300_K_by_a_learned_potential_in_10⁻⁶/K": 7.7}, "notes_on_the_results": {"notes": ["Thermal expansion, quasi-harmonic to first order, in the learned potential PET-OMAD, which learned PBEsol. The potential itself relaxed the crystal, to 7.89 Å³ per atom, and every value here is for that structure, which DFT didn't relax. The phonons are on a dense mesh, with the crystal pulled and pushed a little. It leaves out electrons, spins, defects, melting and other changes of phase, and any anharmonicity beyond the modes' shift with strain.", "At 300 K the mean linear coefficient is 7.7 × 10⁻⁶/K. The mean coefficient is 0.6 at 100 K, 4.4 at 200 K, 9.6 at 400 K, 10.8 at 500 K, 11.9 at 700 K, 12.5 at 1000 K and 12.8 at 1300 K, and averages 11.2 from 300 to 1000 K. The modes and the stiffness are kept as at 0 K, so a real crystal's coefficient usually rises further when hot.", "At 300 K the coefficient is the mean Grüneisen parameter, 1.01, times the heat capacity, 3.20 J/(K cm³), over three times the bulk modulus, 139.9 GPa by Reuss's bound, all at the volume that zero-point motion gives at 0 K. The first two multiply to the thermal pressure coefficient, by which the pressure rises at fixed volume: 3.24 MPa/K.", "The lowest third of the modes, at 375 cm⁻¹ on average and with 76% of their kinetic energy on Be, have a Grüneisen parameter of 0.72, and add 2.3 × 10⁻⁶/K to the mean coefficient. For the middle third (492 cm⁻¹, 91% on Be) those are 1.14 and 3.0, and for the highest (671 cm⁻¹, 68% on B) 1.33 and 2.5.", "Zero-point motion changes the static crystal's volume by +1.59%, and warming to 300 K by a further +0.26%. That takes the bulk modulus from the static crystal's 138.1 GPa to 140.2. The heat capacity at 300 K is 15.4 J/(K·mol of atoms) at constant volume, and 15.5 at constant pressure."]}, "run_times": {"this_calculation": ["The learned potential PET-OMAD, relaxation (3 atoms): 11 s on 4 vCPUs (AMD EPYC).", "The learned potential PET-OMAD, relaxation, and quasi-harmonic phonons in supercells (3-atom unit cell): 32 s on 4 vCPUs (AMD EPYC).", "Together these used 2.9 vCPU-minutes."]}}